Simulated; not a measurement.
{"formula": "GeVO4", "space_group": "I-4", "property": "phonon spectrum", "method": {"name": "harmonic phonons by finite displacements in r²SCAN+U", "program": "The DFT code for the forces and phonopy 4.13 for the interpolation, with our own scripts for the force constants and sums", "known_error": "In our tests of r²SCAN on magnetic insulators, mostly with a U, the highest optical frequency at Γ, without any longitudinal shift, was typically 1% from the measured one and at worst 35% (17 crystals), and the entropy, which lacks the spins' part, up to 22% too low (4)."}, "notes": ["The force constants are from frozen waves at 4 distinct wavevectors, on a superlattice that is at least 10 Å across.", "The LO–TO splitting is from Born charges and ε∞ found by perturbation theory with PBEsol+U, on the crystal as relaxed in PBEsol+U, with a U of 2.4 eV on V, so the longitudinal modes and the highest frequency are less sure than the rest.", "The optical frequencies at Γ are without the shift of the longitudinal modes.", "The sums over the modes are given whether or not the crystal survives to each temperature, and leave out anharmonicity, thermal expansion and the spins' part.", "An instability between the calculated wavevectors could be missed, as could a weak one to a uniform strain.", "The Debye temperature is that of a Debye spectrum with the same mean frequency, and can lie far from the usual one, which rests on the sound waves.", "A negative frequency is an imaginary one.", "Wavevectors q are in the reciprocal axes of the conventional cell.", "The remaining notes are on the crystal's structure and ground state.", "r²SCAN+U can choose the wrong magnetic order, or give one to a crystal that really has none.", "A U can give moments to a compound with one d electron that really has none, as it does the metal SrVO₃, and VO₂, whose ions really pair."], "caution": "Some of these results are doubtful; see the notes after them.", "values": {"has_imaginary_modes": false, "highest_frequency_cm-1": 954, "optical_frequencies_at_gamma_cm-1": [136, 136, 261, 261, 271, 301, 335, 374, 531, 531, 550, 760, 760, 798, 918], "highest_longitudinal_frequency_at_gamma_cm-1": 941, "frequencies_at_zone_boundary_cm-1": {"q = (1/2, 0, 1/2)": [33, 39, 140, 158, 172, 196, 231, 292, 307, 321, 415, 514, 554, 562, 757, 786, 913, 931], "q = (0, 0, 1)": [37, 37, 171, 171, 180, 188, 226, 226, 296, 334, 470, 496, 553, 553, 753, 753, 920, 954], "q = (1/2, 1/2, 0)": [65, 67, 139, 154, 168, 194, 253, 258, 302, 345, 462, 472, 547, 573, 749, 815, 919, 921]}, "dispersion_cm-1": {"(ζ, 0, 0)": {"ζ = 0": [0, 0, 0, 136, 138, 261, 271, 298, 301, 335, 374, 531, 550, 554, 760, 798, 909, 918], "ζ = 1/4": [23, 35, 59, 143, 149, 234, 275, 289, 301, 332, 392, 522, 549, 564, 760, 796, 916, 920], "ζ = 1/2*": [23, 69, 98, 164, 172, 186, 250, 287, 307, 324, 422, 498, 550, 576, 757, 795, 912, 927], "ζ = 3/4*": [39, 107, 125, 145, 184, 200, 221, 255, 310, 327, 456, 485, 552, 570, 754, 773, 916, 941], "ζ = 1": [37, 37, 171, 171, 180, 188, 226, 226, 296, 334, 470, 496, 553, 553, 753, 753, 920, 954]}, "(ζ, ζ, 0)": {"ζ = 0": [0, 0, 0, 136, 138, 261, 271, 298, 301, 335, 374, 531, 550, 554, 760, 798, 909, 918], "ζ = 1/8*": [-26, 11, 45, 138, 145, 252, 271, 285, 300, 341, 383, 526, 546, 560, 758, 802, 909, 920], "ζ = 1/4*": [21, 46, 72, 140, 165, 229, 254, 286, 295, 343, 408, 511, 544, 567, 753, 808, 909, 924], "ζ = 3/8*": [52, 68, 107, 147, 188, 197, 241, 278, 299, 345, 438, 491, 545, 571, 750, 814, 913, 925], "ζ = 1/2": [65, 67, 139, 154, 168, 194, 253, 258, 302, 345, 462, 472, 547, 573, 749, 815, 919, 921]}, "(0, 0, ζ)": {"ζ = 0": [0, 0, 0, 136, 136, 261, 261, 289, 301, 343, 374, 531, 531, 550, 760, 760, 918, 941], "ζ = 1/4*": [28, 28, 58, 139, 139, 257, 257, 276, 306, 334, 390, 534, 534, 545, 759, 759, 919, 942], "ζ = 1/2*": [42, 42, 109, 149, 149, 246, 246, 250, 304, 330, 419, 530, 541, 541, 757, 757, 920, 947], "ζ = 3/4*": [41, 41, 149, 163, 163, 218, 233, 233, 298, 333, 450, 511, 549, 549, 754, 754, 920, 952], "ζ = 1": [37, 37, 171, 171, 180, 188, 226, 226, 296, 334, 470, 496, 553, 553, 753, 753, 920, 954]}}, "density_of_states": {"bin_width_cm-1": 50, "percent_of_modes": [5, 7, 8, 9, 9, 7, 11, 1, 4, 3, 6, 8, 0, 0, 0, 9, 2, 0, 11, 0]}, "mean_frequency_cm-1": 408, "mean_frequency_by_element_cm-1": {"Ge": 283, "V": 353, "O": 452}, "debye_temperature_of_the_mean_frequency_K": 782, "widest_gap_cm-1": 170, "branch_groups": [{"branches": 10, "range_cm-1": [0, 346], "kinetic_energy_percent": {"O": 62, "Ge": 20, "V": 17}}, {"branches": 4, "range_cm-1": [374, 579], "kinetic_energy_percent": {"O": 57, "V": 23, "Ge": 20}}, {"branches": 2, "range_cm-1": [749, 816], "kinetic_energy_percent": {"O": 86}}, {"branches": 2, "range_cm-1": [907, 954], "kinetic_energy_percent": {"O": 90}}], "zero_point_energy_meV_per_atom": 75.8, "vibrational_free_energy_meV_per_atom": {"50 K": 75, "100 K": 73, "200 K": 62, "298 K": 44, "600 K": -44, "1000 K": -215}, "vibrational_entropy_J_per_K_mol_atoms": {"50 K": 2.6, "100 K": 6.6, "200 K": 14.2, "298 K": 20.6, "600 K": 34.9, "1000 K": 46.8}, "isochoric_heat_capacity_J_per_K_mol_atoms": {"50 K": 3.8, "100 K": 8.1, "200 K": 14.1, "298 K": 17.8, "600 K": 22.4, "1000 K": 23.9}, "isochoric_specific_heat_at_298_K_J_per_g_K": 0.569, "mean_on_site_force_constant_N_per_m": {"Ge": 563, "V": 555, "O": 272}, "rms_displacement_along_one_axis_at_298_K_Å": null, "rms_displacement_along_one_axis_at_0_K_Å": null, "rms_displacement_by_axis_at_298_K_Å": null}, "structure": {"cell": {"a": 5.123, "c": 8.148}, "sites": [["Ge", "2a", 0, 0, 0], ["V", "2c", 0, 0.5, 0.25], ["O", "8g", 0.1291, 0.2517, 0.1201]], "relaxed_in": "r²SCAN+U (U = 1 eV on V)", "starting_structure": "a calculated one from the Alexandria database"}, "ground_state": {"method": "r²SCAN+U", "program": "dft", "energy_above_hull_meV_per_atom": 154, "magnetic_order": "ferromagnetic", "kind_of_order_is_decided_in_this_method": false}, "notes_on_the_results": {"notes": ["No mode is imaginary at the wavevectors that were calculated. Between them the interpolation dips to 30i cm⁻¹ in a few modes, which is probably its own error. Calculated directly at q = (1/4, 0, 0), where it gave 28i, the lowest mode is 23 cm⁻¹.", "The zone's boundary is listed only where a wave doubles the cell. The softest mode there has 39% of its kinetic energy on Ge, 39% on O and 22% on V. O moves furthest.", "The displacements are unsettled and may be far off, and the sums at 50 to 200 K are less sure than the rest, since they rest on the longest waves, which the interpolation makes too soft.", "The forces are those of its calculated ferromagnetic order at 0 K.", "The dispersion's lines are in the reciprocal axes of the conventional cell, and run from Γ up to the wave that doubles the primitive cell. A point with * is interpolated, which is least sure for the lowest branches, and can make a real mode imaginary. At ζ = 0 the longitudinal modes have their shift for that direction. Here the interpolation may well make the lowest modes too soft.", "The remaining notes are on the crystal's structure and ground state.", "Another structure of this formula, one built by analogy in space group Cmmm, lies 148 meV per atom below the crystal.", "The magnetic order is undecided, since the lowest states are too close to rank with confidence.", "The gap depends on the order: in r²SCAN+U and on the same k-points, another state, with opposed spins and no net moment, has a gap that is 0.16 eV wider."]}, "run_times": {"this_property": ["r²SCAN+U single point, 12 runs (6 atoms, spin-polarised): from 10 s to 40 s (both of those: 6×6×6 k-mesh) on 4 vCPUs, summing to 3.8 min.", "r²SCAN+U single point, 41 runs (spin-polarised): from 12 s (12 atoms, 108 k-points) to 2.1 min (48 atoms, 24 k-points) on 16 vCPUs, summing to 19 min.", "PBEsol+U single point, 5 runs (6 atoms, spin-polarised): from 4 s (5×5×5 k-mesh) to 9 s (7×7×7 k-mesh) on 4 vCPUs, summing to 31 s.", "PBEsol+U search for the lowest filling of the orbitals, 2 runs (6 atoms, 3×3×3 k-mesh, spin-polarised, light settings): 3 to 17 s each on 4 vCPUs (Intel Xeon).", "PBEsol+U relaxation (6 atoms, 5×5×5 k-mesh, spin-polarised, 5 steps): 12 s on 4 vCPUs (Intel Xeon).", "PBEsol+U single point with band energies, 2 runs (6 atoms, 7×7×7 k-mesh, spin-polarised): 10 s (bands at 8 k-points) and 28 s (bands at 81 k-points) on 4 vCPUs (Intel Xeon).", "PBEsol+U DFPT permittivity and Born charges with their ground state (6 atoms, 6×6×6 k-mesh, further k-points of its own for the field's response, spin-polarised): 9 s on 16 vCPUs (AMD EPYC).", "phonopy, phonon spectrum and thermal properties from given force constants (6 atoms): 3 s on 4 vCPUs (Intel Xeon).", "phonopy, phonon density of states from given force constants (6 atoms): 2 s on 4 vCPUs (AMD EPYC).", "phonopy, phonon dispersion from given force constants (6 atoms): 1 s on 4 vCPUs (AMD EPYC).", "Together these used 5.5 vCPU-hours."]}}